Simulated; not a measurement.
{"formula": "Cr3S4", "space_group": "C2/m", "property": "phonon-limited electrical resistivity", "method": {"name": "Harmonic phonons and their coupling to each spin's electrons by linear response in PBEsol, without spin–orbit coupling, and then the Boltzmann equation with the spins held in the ground state's order, whose result our own script scales to the converged plasma energies", "program": "dft", "known_error": "It leaves out magnons and disorder of the spins, and in our tests it gave 0.24 to 0.79 times the measured resistivities of seven magnets that are ordered at 300 K, and Fe's current a polarisation of 21%, against 77% measured in a film (arXiv:2412.20531)."}, "notes": ["The mesh of phonons stands for a supercell 11 Å wide.", "Magnons and disorder of the spins are left out. They add to the resistivity and mix the two spins' currents, the more so the nearer the ordering temperature is, which isn't calculated here.", "A magnet's phonons are interpolated plainly, with no correction from the mesh for the Fermi surface, which can put λ a fifth or more off.", "These numbers are for spins that are held in order, which can itself make directions differ. If the real crystal orders only below 300 K, or not at all, then at 300 K its current isn't polarised, and any disordered moments may scatter more than the phonons do.", "It's in PBEsol since we don't run r²SCAN's linear response on magnets.", "The remaining notes are on the crystal's structure and ground state.", "Without a U, r²SCAN can turn an insulating sulfide or selenide with moments into a metal, as r²SCAN did GaV₄S₈ in our tests, though most such metals had no gap in HSE06 either.", "r²SCAN can give a metal moments that are too large, or that the real one lacks, and can choose the wrong order.", "r²SCAN's large moments on Cr made several metals' volumes over 5% too large in our tests."], "caution": "Some of these results are doubtful; see the notes after them.", "values": {"resistivity_300K_microohm_cm": 190, "principal_resistivity_300K_microohm_cm": [100, 260, 460], "current_weighted_mean_free_path_300K_nm": 1.6, "size_of_the_currents_spin_polarisation_percent": 0, "carriers_by_spin": {"each": {"plasma_energy_eV": 1.3, "states_at_fermi_level_per_eV_per_atom": 0.43, "electron_phonon_coupling_lambda": 0.66, "transport_electron_phonon_coupling": 0.64}}}, "structure": {"cell": {"a": 12.664, "b": 3.47, "c": 5.966, "beta": 116.74}, "sites": [["Cr", "2a", 0, 0, 0], ["Cr", "4i", 0.2588, 0, 0.2795], ["S", "4i", 0.1241, 0, 0.4557], ["S", "4i", 0.3627, 0, 0.0195]], "relaxed_in": "r²SCAN", "starting_structure": "a calculated one from the Materials Project"}, "measured": ["The measured Néel temperature is about 280 K (Bertaut et al., Journal de Physique, 1964)."], "ground_state": {"method": "r²SCAN", "program": "dft", "energy_above_hull_meV_per_atom": 0, "magnetic_order": "antiferromagnetic"}, "notes_on_the_results": {"notes": ["The values aren't for the structure given, but for the one to which it relaxes again in PBEsol, where its volume is 14.2% smaller, its cell's proportions change by 3% and its atoms move by up to 0.19 Å. The moments within its atoms' spheres are 35% below the ground state's.", "The resistivity that is given without an axis is the inverse of the conductivity's mean over directions, any mean free path is a mean too, and each plasma energy a root mean square. The mean free path is so short that a real crystal's resistivity would begin to saturate.", "The two spins conduct alike along every direction, so the current isn't polarised.", "Any mean free path isn't scaled to the converged plasma energies, and its convergence wasn't checked. With an eighth of the points on the mesh for the Fermi surface, the resistivity differs by up to 10%. For any spin that carries much of the current, the full mesh's density of states is within 3% of the converged one. The phonons' own mesh wasn't refined. At q = (0, 0, 0.25), q = (0.5, 0.5, −0.25) and q = (1, 0, −0.25) in the reciprocal axes of the cell that is given, where a distortion would double the magnetic cell, the phonons are merely interpolated, so an instability there could be missed.", "In PBEsol the crystal relaxed again to a volume 14% smaller than the ground state's. So a difference from a value for the structure given may be partly the structure's.", "The remaining notes are on the crystal's structure and ground state.", "Against the structure on which the magnetic orders were first compared, the lowest one's relaxation strains the crystal by up to 1.9% and shifts atoms by up to 0.07 Å."]}, "run_times": {"this_property": ["PBEsol single point (14 atoms, 48 k-points, spin-polarised): 9 s on 4 vCPUs (Intel Xeon).", "PBEsol single point (14 atoms, 540 k-points, spin-polarised): 12 s on 16 vCPUs (AMD EPYC).", "PBEsol relaxation, 2 runs (14 atoms, 225 k-points, spin-polarised): 12 s (2 steps) and 17 s (12 steps) on 16 vCPUs (AMD EPYC).", "PBEsol DFPT electron–phonon coupling with its ground state and Boltzmann resistivity (14 atoms, 324 k-points, 12-point q-mesh, 6,144-point fine k- and q-mesh, spin-polarised): 4.9 h on 60 vCPUs (Intel Xeon).", "Together these used 295 vCPU-hours."]}}